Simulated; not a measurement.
{"series": "Al0.75Sc0.25N with 4 X on cation sites, in a cell of 48 formula units, as a film at -1% strain", "what_changes": "the element X", "about": "These values are gathered from the members' own records, and the series may have further members that aren't given here. A pair of members is compared in the methods that have both. The methods disagree on it if two put it in opposite orders, each by more than any stated margin, and it's otherwise too close to tell if one is within that margin. Signs are counted likewise. A percentage is null where the mean size is within the margin. Agreement between methods doesn't show that they're right.", "quantities": [{"quantity": "the wurtzite phase's gap, in eV", "methods_and_checks": ["DFT, from structures that the learned potential PET-MAD proposed. Each semilocal functional has its own relaxations, and any other method is a single point on those of r²SCAN+rVV10. A film is a bulk cell, strained from its own composition's stress-free wurtzite phase. The gap counts a defect's level. The nearest checks against measurements follow. The HSE06 gap, against AlScN, AlBN, AlYN and ZnMgO films: 12% off on 13 values (mark 10%); the changes are 39% off; 7 of 8 go the right way. This missed our marks."], "members": [{"member": "B", "r²SCAN+rVV10": 2.65, "r²SCAN": 2.67, "PBEsol": 2.29, "LDA": 2.26, "HSE06": 3.47}, {"member": "Y", "r²SCAN+rVV10": 3.7, "r²SCAN": 3.72, "PBEsol": 3.25, "LDA": 3.22, "HSE06": 4.58}, {"member": "La", "r²SCAN+rVV10": 2.98, "r²SCAN": 3.01, "PBEsol": 2.6, "LDA": 2.54, "HSE06": 3.82}, {"member": "Ga", "r²SCAN+rVV10": 4.09, "r²SCAN": 4.11, "PBEsol": 3.65, "LDA": 3.63, "HSE06": 4.97}], "agreement": {"margin": 0.03, "all methods": {"on_each_member's_sign": {"agree": 4, "disagree": 0}, "on_each_pair's_order": {"agree": 6, "disagree": 0}}, "r²SCAN against r²SCAN+rVV10": {"on_each_member's_sign": {"agree": 4, "disagree": 0}, "on_each_pair's_order": {"agree": 6, "disagree": 0}, "mean_difference": 0.0225, "mean_absolute_difference_as_percent_of_the_mean_size": 0.7, "mean_absolute_difference_in_changes_between_members_as_percent_of_their_mean_size": 0.6}, "PBEsol against r²SCAN+rVV10": {"on_each_member's_sign": {"agree": 4, "disagree": 0}, "on_each_pair's_order": {"agree": 6, "disagree": 0}, "mean_difference": -0.407, "mean_absolute_difference_as_percent_of_the_mean_size": 12.1, "mean_absolute_difference_in_changes_between_members_as_percent_of_their_mean_size": 6.5}, "LDA against r²SCAN+rVV10": {"on_each_member's_sign": {"agree": 4, "disagree": 0}, "on_each_pair's_order": {"agree": 6, "disagree": 0}, "mean_difference": -0.443, "mean_absolute_difference_as_percent_of_the_mean_size": 13.2, "mean_absolute_difference_in_changes_between_members_as_percent_of_their_mean_size": 5.8}, "HSE06 against r²SCAN+rVV10": {"on_each_member's_sign": {"agree": 4, "disagree": 0}, "on_each_pair's_order": {"agree": 6, "disagree": 0}, "mean_difference": 0.855, "mean_absolute_difference_as_percent_of_the_mean_size": 25.5, "mean_absolute_difference_in_changes_between_members_as_percent_of_their_mean_size": 4.4}}}, {"quantity": "the barrier to uniform reversal by the layered hexagonal structure, in meV per formula unit", "methods_and_checks": ["DFT, from structures that the learned potential PET-MAD proposed. Each semilocal functional has its own relaxations, and any other method is a single point on those of r²SCAN+rVV10. A film is a bulk cell, strained from its own composition's stress-free wurtzite phase. A barrier is its top over the starting state, so it leaves out the larger climb from any lower structure on the way. Barriers have no measured values. The nearest checks against measurements follow, for r²SCAN+rVV10. The steepest slope of a uniform reversal's energy against its polarisation, in stress-free cells, against alloy films' coercive fields: 4.0 times as large on 9 values (mark 50%). This missed our marks. In clamped AlScN it's 6 times. Films switch by nuclei and moving walls. That slope's relative changes, against those of coercive fields: the changes are 39% off; 12 of 14 go the right way. This met our marks."], "members": [{"member": "B", "r²SCAN+rVV10": 258.2, "r²SCAN": 265.6, "PBEsol": 222.5, "LDA": 220.4, "HSE06": 256.8}, {"member": "Y", "r²SCAN+rVV10": 343.6, "r²SCAN": 351.1, "PBEsol": 296.7, "LDA": 297.5, "HSE06": 338.0}, {"member": "La", "note": "Its own record lists a doubt. In LDA the band by the layered hexagonal structure settled on another way than in r²SCAN+rVV10, so its top (360.7 meV per formula unit) isn't counted as this route's barrier.", "r²SCAN+rVV10": 409.6, "r²SCAN": 410.3, "PBEsol": 362.3, "HSE06": 402.9}, {"member": "Ga", "r²SCAN+rVV10": 381.5, "r²SCAN": 388.5, "PBEsol": 339.5, "LDA": 342.1, "HSE06": 379.7}], "agreement": {"margin": 2.0, "all methods": {"on_each_member's_sign": {"agree": 4, "disagree": 0}, "on_each_pair's_order": {"agree": 6, "disagree": 0}}, "r²SCAN against r²SCAN+rVV10": {"on_each_member's_sign": {"agree": 4, "disagree": 0}, "on_each_pair's_order": {"agree": 6, "disagree": 0}, "mean_difference": 5.65, "mean_absolute_difference_as_percent_of_the_mean_size": 1.6, "mean_absolute_difference_in_changes_between_members_as_percent_of_their_mean_size": 4.2}, "PBEsol against r²SCAN+rVV10": {"on_each_member's_sign": {"agree": 4, "disagree": 0}, "on_each_pair's_order": {"agree": 6, "disagree": 0}, "mean_difference": -43.0, "mean_absolute_difference_as_percent_of_the_mean_size": 12.3, "mean_absolute_difference_in_changes_between_members_as_percent_of_their_mean_size": 8.1}, "HSE06 against r²SCAN+rVV10": {"on_each_member's_sign": {"agree": 4, "disagree": 0}, "on_each_pair's_order": {"agree": 6, "disagree": 0}, "mean_difference": -3.88, "mean_absolute_difference_as_percent_of_the_mean_size": 1.1, "mean_absolute_difference_in_changes_between_members_as_percent_of_their_mean_size": 4.0}, "LDA against r²SCAN+rVV10": {"on_each_member's_sign": {"agree": 3, "disagree": 0}, "on_each_pair's_order": {"agree": 3, "disagree": 0}, "mean_difference": -41.1, "mean_absolute_difference_as_percent_of_the_mean_size": 12.5, "mean_absolute_difference_in_changes_between_members_as_percent_of_their_mean_size": 6.7}}}, {"quantity": "the barrier on the lowest free path found, in meV per formula unit", "methods_and_checks": ["DFT, from structures that the learned potential PET-MAD proposed. Each semilocal functional has its own relaxations, and any other method is a single point on those of r²SCAN+rVV10. A film is a bulk cell, strained from its own composition's stress-free wurtzite phase. A barrier is its top over the starting state, so it leaves out the larger climb from any lower structure on the way. On a free path the rows of atoms needn't reverse in step, so its barrier depends on the cell's size. The main method is r²SCAN+rVV10. The other methods have only the saddle that is highest in the main one. Barriers have no measured values. The nearest checks against measurements follow, for r²SCAN+rVV10. The steepest slope of a uniform reversal's energy against its polarisation, in stress-free cells, against alloy films' coercive fields: 4.0 times as large on 9 values (mark 50%). This missed our marks. In clamped AlScN it's 6 times. Films switch by nuclei and moving walls. That slope's relative changes, against those of coercive fields: the changes are 39% off; 12 of 14 go the right way. This met our marks."], "members": [{"member": "B", "r²SCAN+rVV10": 60.7, "r²SCAN": 59.9, "PBEsol": 51.9, "LDA": 51.0, "HSE06": 58.2}, {"member": "Y", "r²SCAN+rVV10": 66.3, "r²SCAN": 63.0, "PBEsol": 63.2, "LDA": 66.0, "HSE06": 62.1}, {"member": "La", "r²SCAN+rVV10": 61.6, "r²SCAN": 58.7, "PBEsol": 55.8, "LDA": 59.5, "HSE06": 57.4}, {"member": "Ga", "r²SCAN+rVV10": 86.9, "r²SCAN": 83.0, "PBEsol": 82.5, "LDA": 86.4, "HSE06": 81.9}], "agreement": {"margin": 2.0, "all methods": {"on_each_member's_sign": {"agree": 4, "disagree": 0}, "on_each_pair's_order": {"agree": 5, "disagree": 0, "too_close_to_tell": 1}}, "r²SCAN against r²SCAN+rVV10": {"on_each_member's_sign": {"agree": 4, "disagree": 0}, "on_each_pair's_order": {"agree": 5, "disagree": 0, "too_close_to_tell": 1}, "mean_difference": -2.73, "mean_absolute_difference_as_percent_of_the_mean_size": 4.0, "mean_absolute_difference_in_changes_between_members_as_percent_of_their_mean_size": 11.6}, "PBEsol against r²SCAN+rVV10": {"on_each_member's_sign": {"agree": 4, "disagree": 0}, "on_each_pair's_order": {"agree": 5, "disagree": 0, "too_close_to_tell": 1}, "mean_difference": -5.53, "mean_absolute_difference_as_percent_of_the_mean_size": 8.0, "mean_absolute_difference_in_changes_between_members_as_percent_of_their_mean_size": 22.2}, "LDA against r²SCAN+rVV10": {"on_each_member's_sign": {"agree": 4, "disagree": 0}, "on_each_pair's_order": {"agree": 5, "disagree": 0, "too_close_to_tell": 1}, "mean_difference": -3.15, "mean_absolute_difference_as_percent_of_the_mean_size": 4.6, "mean_absolute_difference_in_changes_between_members_as_percent_of_their_mean_size": 35.8}, "HSE06 against r²SCAN+rVV10": {"on_each_member's_sign": {"agree": 4, "disagree": 0}, "on_each_pair's_order": {"agree": 5, "disagree": 0, "too_close_to_tell": 1}, "mean_difference": -3.97, "mean_absolute_difference_as_percent_of_the_mean_size": 5.8, "mean_absolute_difference_in_changes_between_members_as_percent_of_their_mean_size": 9.0}}}, {"quantity": "the polarisation that reverses by the layered hexagonal structure, in μC/cm²", "methods_and_checks": ["DFT, from structures that the learned potential PET-MAD proposed. Each semilocal functional has its own relaxations, and any other method is a single point on those of r²SCAN+rVV10. A film is a bulk cell, strained from its own composition's stress-free wurtzite phase. The nearest checks against measurements follow, for r²SCAN+rVV10. The polarisation, against the remanent one of AlScN, AlBN, AlYN, AlGdN, GaScN and ZnMgO films: 7% off on 15 values (mark 10%); the changes are 37% off; 6 of 6 go the right way. This met our marks."], "members": [{"member": "B", "r²SCAN+rVV10": 124.5, "r²SCAN": 124.6, "PBEsol": 123.6, "LDA": 125.0}, {"member": "Y", "r²SCAN+rVV10": 115.1, "r²SCAN": 115.3, "PBEsol": 113.7, "LDA": 114.7}, {"member": "La", "r²SCAN+rVV10": 116.2, "r²SCAN": 116.2, "PBEsol": 114.9, "LDA": 116.2}, {"member": "Ga", "r²SCAN+rVV10": 123.9, "r²SCAN": 124.0, "PBEsol": 123.2, "LDA": 124.8}], "agreement": {"margin": 0.3, "all methods": {"on_each_member's_sign": {"agree": 4, "disagree": 0}, "on_each_pair's_order": {"agree": 5, "disagree": 0, "too_close_to_tell": 1}}, "r²SCAN against r²SCAN+rVV10": {"on_each_member's_sign": {"agree": 4, "disagree": 0}, "on_each_pair's_order": {"agree": 6, "disagree": 0}, "mean_difference": 0.1, "mean_absolute_difference_as_percent_of_the_mean_size": 0.1, "mean_absolute_difference_in_changes_between_members_as_percent_of_their_mean_size": 1.7}, "PBEsol against r²SCAN+rVV10": {"on_each_member's_sign": {"agree": 4, "disagree": 0}, "on_each_pair's_order": {"agree": 6, "disagree": 0}, "mean_difference": -1.07, "mean_absolute_difference_as_percent_of_the_mean_size": 0.9, "mean_absolute_difference_in_changes_between_members_as_percent_of_their_mean_size": 7.0}, "LDA against r²SCAN+rVV10": {"on_each_member's_sign": {"agree": 4, "disagree": 0}, "on_each_pair's_order": {"agree": 5, "disagree": 0, "too_close_to_tell": 1}, "mean_difference": 0.25, "mean_absolute_difference_as_percent_of_the_mean_size": 0.4, "mean_absolute_difference_in_changes_between_members_as_percent_of_their_mean_size": 12.3}}}]}